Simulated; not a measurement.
{"formula": "FeAl3Si2", "space_group": "Pbcn", "property": "surface energy and work function", "of": {"face": "(0 0 1)", "terminations": ["Al, with Al at 1.29 Å and Si at 1.46 Å beneath it as cut", "Al, with Si at 0.17 Å beneath it as cut"]}, "method": {"name": "r²SCAN on a slab", "program": "dft", "known_error": "In our r²SCAN tests, work functions were 0.2 eV too low on average and up to 0.7 (37 faces of 16 crystals), and five elements' mean surface energies within 21% of measurement; compounds' are untested."}, "notes": ["The slab has no spin, so any moment that Fe would take up at the face is left out.", "The surface stress is rough: in our test on one face of a metal, it went from 0.8 to 1.9 N/m with the mesh and the thickness.", "The cut breaks 22.1 Al–Si (2.64 to 2.76 Å), 11.0 Al–Al (2.64 to 2.69 Å) and 5.5 Fe–Al (2.35 Å) bonds per nm², for the two new faces together.", "The slab's two sides differ, so its energy and stress are their means, and any pair of numbers is in the order of the terminations.", "The slab is bare and stoichiometric. A learned potential (PET-OMat) chose its cut and starting positions, from which r²SCAN relaxed it, with its middle held. A reconstruction may have been missed, and no other thickness was tried.", "The remaining notes are on the crystal's structure and ground state.", "r²SCAN puts the magnetic metals Cr, Fe and Co too low in energy beside many of their compounds, so one that has been made can seem unstable, most of all where that element is among its competing phases."], "values": {"mean_surface_energy_J_per_m2": 1.43, "work_function_eV": [4.65, 4.3], "mean_tensile_surface_stress_averaged_over_directions_N_per_m": 2.2, "outer_atoms_move_out_from_slab_middle_A": [{"Al": 0.09}, {"Al": -0.05}]}, "structure": {"cell": {"a": 6.021, "b": 6.025, "c": 9.408}, "sites": [["Fe", "4c", 0, 0.0118, 0.25], ["Al", "4a", 0, 0, 0], ["Al", "8d", 0.1397, 0.3675, 0.1366], ["Si", "8d", 0.1637, 0.3274, 0.8451]], "relaxed_in": "r²SCAN", "starting_structure": "a calculated one from the Materials Project", "slab": {"atoms": 48, "thickness_A": 18.8, "surface_cell": {"a": 6.02, "b": 6.02, "gamma": 90.0}}}, "ground_state": {"method": "r²SCAN", "program": "dft", "energy_above_hull_meV_per_atom": 16, "magnetic_order": "none"}, "notes_on_the_results": {"notes": ["Another cut of this face gives 1.45 J/m²."]}, "run_times": {"this_property": ["The learned potential PET-OMat, first guess at the structure, which DFT may not use (24 atoms): 9 s on 4 vCPUs (Intel Xeon).", "The learned potential PET-OMat, screening and relaxations of candidate slabs, 4 runs: from 75 s (at most 112 atoms, 1 face) to 4.0 min (at most 112 atoms, 12 faces) on 16 vCPUs, summing to 9.0 min.", "r²SCAN relaxation in a fixed cell, 4 runs (cell with vacuum): from 3.0 min (48 atoms, 36 k-points, 4 steps) to 24 min (96 atoms, 18 k-points, 11 steps) on 16 vCPUs, summing to 52 min.", "r²SCAN single point, 8 runs: from 13 s (24 atoms, 594 k-points) to 6.2 min (96 atoms, 45 k-points, cell with vacuum) on 16 vCPUs, summing to 13 min.", "Together these used 20 vCPU-hours.", "These runs were for 4 cuts of its faces together."]}}